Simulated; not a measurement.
{"formula": "MgPtAuIn", "space_group": "F-43m", "property": "Mössbauer parameters", "of": {"nucleus": "197Au"}, "method": {"name": "r²SCAN", "program": "dft", "known_error": "In our tests on ten salts, and no alloy, its splittings missed the measured ones by 0.4 mm/s on average, and by as much where they were small."}, "notes": ["The parameters are for atoms at rest. They are calculated with harder PAW data than usual. Velocities are for the γ ray of 77.3 keV.", "The values leave out spin–orbit coupling."], "structure": {"cell": {"a": 6.547}, "sites": [["Mg", "4a", 0, 0, 0], ["Pt", "4c", 0.25, 0.25, 0.25], ["Au", "4d", 0.75, 0.75, 0.75], ["In", "4b", 0.5, 0.5, 0.5]], "relaxed_in": "r²SCAN", "starting_structure": "a calculated one from the Alexandria database"}, "values": {"sites": {"Au": {"isomer_shift_mm_per_s": null, "quadrupole_splitting_mm_per_s": 0}}}, "ground_state": {"method": "r²SCAN", "program": "dft", "energy_above_hull_meV_per_atom": 75, "magnetic_order": "none"}, "notes_on_the_results": {"notes": ["At Au the isomer shift comes out as +2.27 mm/s.", "By Löwdin's projections, Au's d orbitals hold 9.74 electrons. These counts move charge from anions to cations, so they compare only between sites with like neighbours, and to about 0.03 electron.", "The isomer shift is against a source in Pt, from the density at the nucleus by a straight line that is fitted to the measured shifts of 12 sites. It misses those by nearly a fifth of their range, so the shift isn't given as a value."]}, "run_times": {"this_property": ["r²SCAN single point with electric field gradients, 2 runs (4 atoms, 800 eV cutoff): 37 s (18×18×18 k-mesh) and 51 s (24×24×24 k-mesh) on 4 vCPUs (AMD EPYC).", "r²SCAN single point (4 atoms, 14×14×14 k-mesh): 10 s on 4 vCPUs (AMD EPYC).", "Together these used 6.5 vCPU-minutes."]}}